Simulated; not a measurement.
{"formula": "Sr2CrPaS6", "space_group": "P2_1/c", "property": "lattice thermal conductivity", "of": {"temperature_K": 300}, "method": {"name": "the phonons' Boltzmann equation with three-phonon, four-phonon and isotope scattering but none by spins, and wave-like tunnelling between branches, on forces from r²SCAN", "program": "The DFT code, phono3py 4.13 and FourPhonon 1.3, with our own scripts for the force constants", "known_error": "In our test of r²SCAN near 300 K on 44 crystals that are bonded in three dimensions, it lay typically 13% above single crystals' measured values and 50% above polycrystals', and one in ten was off by a factor of 2. None of those was a metal or a magnet, or held hydrogen."}, "notes": ["The crystal is taken as perfectly ordered, and any mixing of its elements on one kind of site, as in a solid solution, would usually lower the conductivity, and greatly if their masses differ widely.", "The conductivity is a mean over directions, for the perfect lattice as it is at 0 K, whether or not that survives to this temperature.", "The force constants were fitted to the forces in 70 randomly displaced supercells, with Born charges found by perturbation theory with PBEsol+U, on the crystal as relaxed in that, with a U of 2.8 eV on Cr.", "The forces are those of the antiferromagnetic state that was calculated, at 0 K. Heat that the spins carry is left out, and so is their scattering of phonons. That scattering would lower the lattice's part, above all where the spins are disordered. In our test at 300 K, MnF₂, MnO and MnTe, and NiO and Fe₂O₃ with a U, came out at 0.7 to 1.4 times their measured conductivities, but Cr₂O₃ at 3.4 times.", "The strongest bonds set the cubic forces' share, which says little of a loosely held atom.", "The carriers' medians are weighted by the heat that each mode carries, and that of the free path needn't be the product of the other two. These medians follow whichever modes still carry the heat, so more scattering can raise them.", "Branches are counted from the lowest at each wavevector.", "The phonons' mesh has 315 wavevectors, and a listed mode's share of the heat is that of all its equivalent wavevectors together. The modes nearest Γ also stand for the longer waves that the mesh misses, so their shares, and those of the lowest frequencies, depend on the mesh.", "Tunnelling between branches is in the conductivity, and is left out of the shares of the heat and of the medians.", "An element's sites are numbered in the order in which the structure lists them.", "The heat capacity and the diffusivity too are the vibrations' alone.", "Pa is taken as one isotope, and the defects that radioactive decay leaves in a real crystal, which lower its conductivity, are left out.", "Wavevectors q are in the reciprocal axes of the conventional cell.", "The vibrations are calculated without spin–orbit coupling, which can shift them with such heavy atoms.", "The remaining notes are on the crystal's structure and ground state.", "Few compounds of Pa have been made, so a missing competing phase is likelier than usual.", "r²SCAN can choose the wrong magnetic order, or give one to a crystal that really has none."], "caution": "The crystal's structure or ground state is in some doubt; see the notes after the results.", "structure": {"cell": {"a": 6.774, "b": 7.073, "c": 11.797, "beta": 124.25}, "sites": [["Sr", "4e", 0.2254, 0.0706, 0.7468], ["Cr", "2a", 0, 0, 0], ["Pa", "2d", 0.5, 0, 0.5], ["S", "4e", 0.1431, 0.211, 0.4549], ["S", "4e", 0.2466, 0.692, 0.455], ["S", "4e", 0.327, 0.0162, 0.239]], "relaxed_in": "r²SCAN", "starting_structure": "a calculated one from the Alexandria database"}, "values": {"conductivity_W_per_m_K": 2.4, "conductivity_by_axis_W_per_m_K": {"a": 2.1, "b": 2.4, "c": 2.4}, "principal_conductivities_W_per_m_K": [2.1, 2.4, 2.7], "isotopically_pure_conductivity_W_per_m_K": 2.4, "conductivity_in_100_nm_grains_W_per_m_K": 1.6, "conductivity_by_axis_within_one_100_nm_grain_W_per_m_K": {"a": 1.4, "b": 1.6, "c": 1.6}, "frequency_below_which_heat_is_carried_in_100_nm_grains_cm-1": {"50%": 48, "90%": 118}, "percent_of_heat_by_the_lowest_three_branches_in_100_nm_grains": 65, "lattice_thermal_diffusivity_mm2_per_s": 1.5, "isochoric_heat_capacity_MJ_per_m3_K": 1.64, "heat_carriers": {"median_free_path_nm": 49, "median_speed_km_per_s": 2.4, "median_lifetime_ps": 17, "percent_of_heat_capacity_that_carries_half_the_heat": 0.42}, "frequency_below_which_heat_is_carried_cm-1": {"50%": 39, "90%": 106}, "percent_of_heat_by_frequency_cm-1": {"0 to 20": 12, "20 to 40": 38, "40 to 60": 26, "60 to 80": 7, "80 to 100": 4, "100 to 120": 6, "120 to 140": 1, "over 140": 5}, "percent_of_heat_by_branch": {"1": 25, "2": 24, "3": 28, "4": 3, "5": 2, "6": 1, "7 to 60": 17}, "modes_that_carry_the_most_heat": [{"branch": 3, "at": "q = (0, 1/7, 0)", "equivalent_wavevectors": 2, "frequency_cm-1": 34, "speed_km_per_s": 4.8, "lifetime_ps": 38, "percent_of_heat": 4.4}, {"branch": 3, "at": "q = (0, 0, 1/5)", "equivalent_wavevectors": 2, "frequency_cm-1": 37, "speed_km_per_s": 5.1, "lifetime_ps": 31, "percent_of_heat": 3.6}, {"branch": 3, "at": "q = (1/9, 0, 0)", "equivalent_wavevectors": 2, "frequency_cm-1": 31, "speed_km_per_s": 4.7, "lifetime_ps": 35, "percent_of_heat": 3.5}, {"branch": 3, "at": "q = (0, 1/7, 1/5)", "equivalent_wavevectors": 4, "frequency_cm-1": 48, "speed_km_per_s": 4.8, "lifetime_ps": 19, "percent_of_heat": 3.4}, {"branch": 3, "at": "q = (1/9, 0, −1/5)", "equivalent_wavevectors": 2, "frequency_cm-1": 29, "speed_km_per_s": 4.5, "lifetime_ps": 35, "percent_of_heat": 3.0}, {"branch": 3, "at": "q = (1/9, 1/7, −1/5)", "equivalent_wavevectors": 4, "frequency_cm-1": 46, "speed_km_per_s": 4.6, "lifetime_ps": 17, "percent_of_heat": 2.8}, {"branch": 3, "at": "q = (1/9, 1/7, 0)", "equivalent_wavevectors": 4, "frequency_cm-1": 48, "speed_km_per_s": 4.6, "lifetime_ps": 16, "percent_of_heat": 2.7}, {"branch": 1, "at": "q = (1/9, 0, 0)", "equivalent_wavevectors": 2, "frequency_cm-1": 18, "speed_km_per_s": 2.6, "lifetime_ps": 71, "percent_of_heat": 2.2}], "heat_capacity_weighted_anharmonic_linewidth_percent_of_frequency": 2.2, "cubic_forces_at_classical_thermal_displacements_percent_of_harmonic": 17, "four_phonon_percent_of_heat_carrying_phonons_scattering": 7, "tunnelling_percent_of_conductivity": 8}, "ground_state": {"method": "r²SCAN", "program": "dft", "energy_above_hull_meV_per_atom": 0, "magnetic_order": "antiferromagnetic"}, "notes_on_the_results": {"notes": ["The direction of the lowest principal value lies 12° from a.", "The conductivity would be 7% higher without four-phonon scattering, and unchanged in the relaxation-time approximation.", "Our own correction for the longest sound waves, which phono3py's mesh samples poorly, gives 17% of the conductivity.", "The grains' walls are taken to scatter every phonon. The conductivity in grains includes 0.19 W/(m K) of tunnelling, which was calculated again with the walls' scattering added to the modes' widths. The values by axis within one grain include tunnelling.", "Tunnelling isn't calculated again for the mean values without four-phonon scattering and with one isotope of each element, but is held at 0.19 W/(m K).", "By the fitted force constants, the lowest optical mode at Γ is 56 cm⁻¹, with 39% of its kinetic energy on Pa, 34% on Sr and 22% on S (11% on S2 and 11% on S1); and the lowest mode of the waves that double the cell, at q = (0, 0, 1/2), is 39 cm⁻¹, moving the atoms mostly along a, with 38% of its kinetic energy on Pa, 29% on Sr and 27% on S (10% on S1 and 10% on S2). Under 40 cm⁻¹ the fit can be off by tens of cm⁻¹, and can hide a weak instability. A mode can be low because its atoms are heavy, so these shares needn't show which atom is held most loosely.", "A separate calculation of its harmonic spectrum, by frozen waves, found no imaginary mode at its own wavevectors.", "The remaining notes are on the crystal's structure and ground state.", "Without a U, the gap in r²SCAN of a compound with moments on an open d shell can be several times too narrow."]}, "run_times": {"this_property": ["Drawing of randomly displaced supercells: 2 s on 4 vCPUs (Intel Xeon).", "r²SCAN single point, 74 runs (spin-polarised): from 20 s (80 atoms, 4 k-points) to 2.9 min (100 atoms, 4 k-points) on 16 vCPUs, summing to 90 min.", "PBEsol+U single point (20 atoms, 24 k-points, spin-polarised): 65 s on 4 vCPUs (Intel Xeon).", "PBEsol+U single point (20 atoms, 96 k-points, spin-polarised): 72 s on 16 vCPUs (Intel Xeon).", "PBEsol+U relaxation (20 atoms, 24 k-points, spin-polarised, 6 steps): 66 s on 16 vCPUs (Intel Xeon).", "PBEsol+U single point with band energies, 2 runs (20 atoms, 96 k-points, spin-polarised): 61 s (bands at 60 k-points) and 88 s (bands at 106 k-points) on 16 vCPUs.", "PBEsol+U DFPT permittivity and Born charges with their ground state (20 atoms, 36 k-points, 384-point k-mesh for the field's response in a reduced basis, spin-polarised): 4.9 min on 32 vCPUs (AMD EPYC).", "phono3py and FourPhonon, phonon Boltzmann transport with three-phonon scattering and randomly sampled four-phonon processes, after a fit of force constants to given forces (20 atoms, 315 three-phonon q-points): 4.8 min on 16 vCPUs (AMD EPYC).", "Together these used 29 vCPU-hours."]}}